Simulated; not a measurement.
{"formula": "GaAlP2S8", "space_group": "P222", "property": "infrared spectrum", "method": {"name": "r²SCAN+rVV10, from the harmonic vibrations at Γ and the Born charges, with the response to a field in r²SCAN", "program": "dft", "known_error": "In our tests of r²SCAN on 200 measured infrared and Raman lines of 41 crystals, half of the frequencies were within 1.6% and nine in ten within 7%, soft ones worst, but no intensity was compared with a measurement."}, "notes": ["By symmetry, the optical modes are 6A, seen in Raman spectra alone; and 9B1 + 9B2 + 9B3, seen in both Raman and infrared spectra.", "Only a few kinds of bond are examined in naming a mode's motion, so it may also stretch others.", "The lines are at their harmonic, transverse frequencies. Stability away from Γ wasn't calculated. Intensities are areas, averaged over directions and for a mole of the formula as it's written. A relative one has the largest as 100, and is null where symmetry forbids the line. Brackets give the direction of the field that is absorbed. Only the main shares of the kinetic energy are given.", "The remaining notes are on the crystal's structure and ground state.", "The gap in r²SCAN+rVV10 is typically 20 to 30% too narrow, by our tests."], "caution": "Some of these results are doubtful; see the notes after them.", "structure": {"cell": {"a": 5.649, "b": 5.728, "c": 9.343}, "sites": [["Ga", "1a", 0, 0, 0], ["Al", "1f", 0.5, 0, 0.5], ["P", "1c", 0, 0.5, 0], ["P", "1d", 0, 0, 0.5], ["S", "4u", 0.2128, 0.2781, 0.1168], ["S", "4u", 0.2252, 0.2051, 0.6199]], "relaxed_in": "r²SCAN+rVV10", "starting_structure": "a calculated one, made by putting other elements into a structure from the Materials Project or the Crystallography Open Database and relaxing it with the learned potential PET-OMat"}, "values": {"infrared_active_lines": 27, "strongest_line_cm-1": 451, "its_intensity_km_per_mol": 1381, "total_intensity_km_per_mol": 3746, "highest_polar_longitudinal_frequency_cm-1": 597, "lines": [{"frequency_cm-1": 34, "symmetry": "B3 (∥ a)", "relative_intensity": 0, "raman_active": true, "kinetic_energy": "S 75%"}, {"frequency_cm-1": 47, "symmetry": "B2 (∥ b)", "relative_intensity": 0, "raman_active": true, "kinetic_energy": "S 61%"}, {"frequency_cm-1": 54, "symmetry": "B1 (∥ c)", "relative_intensity": 0, "raman_active": true, "kinetic_energy": "S 53%, Ga 28%"}, {"frequency_cm-1": 78, "symmetry": "B3 (∥ a)", "relative_intensity": 0, "raman_active": true, "kinetic_energy": "S 73%, Ga 22%"}, {"frequency_cm-1": 85, "symmetry": "B2 (∥ b)", "relative_intensity": 0, "raman_active": true, "kinetic_energy": "S 98%"}, {"frequency_cm-1": 107, "symmetry": "B1 (∥ c)", "relative_intensity": 0, "raman_active": true, "kinetic_energy": "S 57%, Ga 30%"}, {"frequency_cm-1": 112, "symmetry": "B3 (∥ a)", "relative_intensity": 0, "raman_active": true, "kinetic_energy": "S 63%, Ga 22%"}, {"frequency_cm-1": 140, "symmetry": "B1 (∥ c)", "relative_intensity": 0, "raman_active": true, "kinetic_energy": "S 65%, Al 31%"}, {"frequency_cm-1": 140, "symmetry": "A", "relative_intensity": null, "raman_active": true, "kinetic_energy": "S 100%"}, {"frequency_cm-1": 146, "symmetry": "B2 (∥ b)", "relative_intensity": 0, "raman_active": true, "kinetic_energy": "S 69%, Al 27%"}, {"frequency_cm-1": 152, "symmetry": "A", "relative_intensity": null, "raman_active": true, "kinetic_energy": "S 100%"}, {"frequency_cm-1": 197, "symmetry": "B3 (∥ a)", "relative_intensity": 0, "raman_active": true, "kinetic_energy": "S 77%, P 18%"}, {"frequency_cm-1": 206, "symmetry": "B1 (∥ c)", "relative_intensity": 0, "raman_active": true, "kinetic_energy": "S 76%, P 19%"}, {"frequency_cm-1": 210, "symmetry": "B2 (∥ b)", "relative_intensity": 0, "raman_active": true, "kinetic_energy": "S 75%, P 21%"}, {"frequency_cm-1": 216, "symmetry": "B1 (∥ c)", "relative_intensity": 0, "raman_active": true, "kinetic_energy": "S 74%, P 22%"}, {"frequency_cm-1": 287, "symmetry": "B2 (∥ b)", "relative_intensity": 19, "raman_active": true, "kinetic_energy": "Ga 53%, S 42%"}, {"frequency_cm-1": 318, "symmetry": "B1 (∥ c)", "relative_intensity": 1, "raman_active": true, "kinetic_energy": "S 81%, Ga 18%"}, {"frequency_cm-1": 331, "symmetry": "B3 (∥ a)", "relative_intensity": 0, "raman_active": true, "kinetic_energy": "S 78%, Ga 20%"}, {"frequency_cm-1": 341, "symmetry": "B3 (∥ a)", "relative_intensity": 3, "raman_active": true, "kinetic_energy": "S 72%, Al 16%"}, {"frequency_cm-1": 341, "symmetry": "A", "relative_intensity": null, "raman_active": true, "kinetic_energy": "S 100%"}, {"frequency_cm-1": 354, "symmetry": "A", "relative_intensity": null, "raman_active": true, "kinetic_energy": "S 100%"}, {"frequency_cm-1": 378, "symmetry": "B2 (∥ b)", "relative_intensity": 46, "raman_active": true, "kinetic_energy": "S 71%, P 19%"}, {"frequency_cm-1": 394, "symmetry": "B1 (∥ c)", "relative_intensity": 0, "raman_active": true, "kinetic_energy": "S 51%, Al 38%"}, {"frequency_cm-1": 403, "symmetry": "B2 (∥ b)", "relative_intensity": 0, "raman_active": true, "kinetic_energy": "S 50%, Al 39%"}, {"frequency_cm-1": 423, "symmetry": "A", "relative_intensity": null, "raman_active": true, "kinetic_energy": "S 100%"}, {"frequency_cm-1": 426, "symmetry": "A", "relative_intensity": null, "raman_active": true, "kinetic_energy": "S 100%"}, {"frequency_cm-1": 451, "symmetry": "B3 (∥ a)", "relative_intensity": 100, "raman_active": true, "kinetic_energy": "Al 40%, S 32%, P 27%"}, {"frequency_cm-1": 539, "symmetry": "B1 (∥ c)", "relative_intensity": 20, "raman_active": true, "kinetic_energy": "P 56%, S 42%", "motion": "stretches P–S"}, {"frequency_cm-1": 557, "symmetry": "B3 (∥ a)", "relative_intensity": 11, "raman_active": true, "kinetic_energy": "P 57%, S 40%", "motion": "stretches P–S"}, {"frequency_cm-1": 558, "symmetry": "B2 (∥ b)", "relative_intensity": 54, "raman_active": true, "kinetic_energy": "P 60%, S 35%", "motion": "stretches P–S"}, {"frequency_cm-1": 570, "symmetry": "B1 (∥ c)", "relative_intensity": 11, "raman_active": true, "kinetic_energy": "P 48%, S 41%", "motion": "stretches P–S"}, {"frequency_cm-1": 577, "symmetry": "B2 (∥ b)", "relative_intensity": 0, "raman_active": true, "kinetic_energy": "P 51%, S 38%", "motion": "stretches P–S"}, {"frequency_cm-1": 595, "symmetry": "B3 (∥ a)", "relative_intensity": 2, "raman_active": true, "kinetic_energy": "P 45%, Al 28%, S 27%", "motion": "stretches P–S"}]}, "ground_state": {"method": "r²SCAN+rVV10", "program": "dft", "energy_above_hull_meV_per_atom": 38, "magnetic_order": "none"}, "notes_on_the_results": {"notes": ["The Born charges, as means over directions and each element's atoms, are 2.18 for Ga, 2.14 for Al, 2.45 for P and −1.15 for S. A line's dipole needn't follow from the mean Born charges, since their principal values run from 1.07 to 3.97 for Ga, from 1.05 to 4.09 for Al, from 1.42 to 4.70 for P and from −2.17 to −0.30 for S.", "The stiffness against its softest strain is too small, or too uncertain, to tell whether the structure is mechanically stable.", "The remaining notes are on the crystal's structure and ground state.", "The crystal's relaxation moved far from the starting structure."]}, "run_times": {"this_property": ["r²SCAN+rVV10 finite-difference Γ-point phonons with their ground state (12 atoms, 75 k-points): 77 s on 16 vCPUs (AMD EPYC).", "r²SCAN DFPT permittivity and Born charges with their ground state (12 atoms, 75 k-points, further k-points of its own for the field's response): 16 s on 16 vCPUs (AMD EPYC).", "Together these used 25 vCPU-minutes."]}}